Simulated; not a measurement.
{"formula": "ScRuIn2", "space_group": "Cmcm", "property": "Bader charges", "method": {"name": "r²SCAN, with Bader's analysis of the density", "program": "our DFT code", "known_error": "In our tests on over 100 crystals, our DFT code's and VASP's mean charges of an element differed by 0.01 e in the median, and by about 0.3 e at most, in perchlorates, where our DFT code's match a calculation with all the electrons."}, "notes": ["A Bader charge is not an oxidation state: in a salt it's usually smaller, and in an alloy it also counts how the atoms share the space.", "Our own script averages the atoms' charges, and gives any maximum of the density on a bond between two like atoms of a non-metal or metalloid to those atoms.", "Electrons between the atoms, as in an electride, count as an atom's unless the density has a maximum there."], "values": {"mean_charges_e": {"Sc": 1.5, "Ru": -1.24, "In": -0.13}, "mean_basin_volumes_Å3": {"Sc": 12.2, "Ru": 22.6, "In": 22.2}}, "structure": {"cell": {"a": 3.332, "b": 10.494, "c": 9.057}, "sites": [["Sc", "4c", 0, 0.063, 0.25], ["Ru", "4c", 0, 0.7623, 0.25], ["In", "8f", 0, 0.3635, 0.0379]], "relaxed_in": "r²SCAN", "starting_structure": "a calculated one from the Alexandria database"}, "ground_state": {"method": "r²SCAN", "program": "our DFT code", "energy_above_hull_meV_per_atom": 66, "magnetic_order": "none"}, "run_times": {"this_property": ["Our DFT code, r²SCAN single point with Bader charges (8 atoms, 576 k-points): 27 s on 4 vCPUs (AMD EPYC)."]}}